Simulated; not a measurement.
{"formula": "YCoC", "space_group": "P4/mmm", "property": "plasma frequency and Fermi velocity", "method": {"name": "r²SCAN", "program": "The DFT code and BoltzTraP2 26.3.1", "known_error": "In our tests on 28 metals, its plasma frequencies missed the measured ones by 13% in the median and were mostly too high, most of all in the magnets Fe and FeSn, at 1.7 and 2.6 times the measured."}, "notes": ["BoltzTraP2 interpolated the bands from 3610 irreducible k-points. The sums over the Fermi surface are at 300 K, without spin–orbit coupling. The plasma frequency is Drude's, unscreened. All electrons are taken to have one mean free path λ, which isn't calculated. Correlations that make electrons heavier are left out.", "These are the figures of the magnetic order that is given, and can change much with that order.", "The remaining notes are on the crystal's structure and ground state.", "r²SCAN puts the magnetic metals Cr, Fe and Co too low in energy beside many of their compounds, so one that has been made can seem unstable, most of all where that element is among its competing phases.", "r²SCAN can give a metal moments that are too large, or that the real one lacks, and can choose the wrong order."], "caution": "The crystal's structure or ground state is in some doubt; see the notes after the results.", "values": {"plasma_frequency_eV": 2.28, "rms_fermi_velocity_1e5_m_per_s": 2.92, "resistivity_times_mean_free_path_1e-16_ohm_m2": 30.2, "lowest_plasma_frequency_eV": 1.73, "highest_plasma_frequency_eV": 2.52, "resistivity_times_mean_free_path_along_best_axis_1e-16_ohm_m2": 24.7, "resistivity_times_mean_free_path_along_worst_axis_1e-16_ohm_m2": 54.2}, "structure": {"cell": {"a": 3.563, "c": 3.624}, "sites": [["Y", "1a", 0, 0, 0], ["Co", "1d", 0.5, 0.5, 0.5], ["C", "1c", 0.5, 0.5, 0]], "relaxed_in": "r²SCAN", "starting_structure": "a calculated one from the Alexandria database"}, "ground_state": {"method": "r²SCAN", "program": "dft", "energy_above_hull_meV_per_atom": 67, "magnetic_order": "antiferromagnetic"}, "notes_on_the_results": {"notes": ["The plasma frequency is 2.52 eV in the ab plane and 1.73 along c, with a root mean square of 2.28. On their own k-mesh, these sums have 0.36 states per eV and atom at the Fermi level.", "The resistivity times λ is 24.7 × 10⁻¹⁶ Ω m² in the ab plane and 54.2 along c, with a harmonic mean of 30.2.", "The remaining notes are on the crystal's structure and ground state.", "The crystal lies 67 meV per atom above another structure of this formula, one from the Materials Project in space group P4_2/mmc."]}, "run_times": {"this_property": ["r²SCAN single point with band energies (6 atoms, 10×10×10 k-mesh, bands at 75 k-points, spin-polarised): 32 s on 4 vCPUs (Intel Xeon).", "r²SCAN single point with band energies, 12 runs (6 atoms, 10×10×10 k-mesh, spin-polarised): from 8 s (bands at 320 k-points) to 29 s (bands at 903 k-points) on 16 vCPUs, summing to 3.2 min.", "BoltzTraP2, band interpolation and Boltzmann transport, 4 runs (6 atoms, 8 bands): from 4 s (75 irreducible k-points) to 16 s (1,330 irreducible k-points) on 4 vCPUs (AMD EPYC), summing to 31 s.", "BoltzTraP2, band interpolation and Boltzmann transport (6 atoms, 8 bands, 3,610 irreducible k-points): 65 s on 32 vCPUs (Intel Xeon).", "Together these used 90 vCPU-minutes."]}}